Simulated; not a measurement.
{"material": "amorphous Si₃₈Al₅Te₅₇ oxide", "family": "optical oxide films and glasses", "design": {"base": "Te", "second": "Si", "second_percent": 38, "third": "Al", "third_percent": 5, "fourth": null, "fourth_percent": 0}, "nominal_atomic_percent": {"Al": 1.68, "O": 66.39, "Si": 12.77, "Te": 19.16}, "method": "One cell of this glass, which learned potentials quenched from the melt and DFT then relaxed. One cell's values scatter about the glass's. Springs kept the hot anions from pairing. So fast a quench leaves more disorder than a real glass has, and the composition may really crystallise or unmix. VASP then calculated the cells in r²SCAN+rVV10 at one k-point, without spin. A cell counts as relaxed if no force is over 0.15 eV/Å. A learned potential proposes how the ions follow a strain or a field, and directions in which it slides are pinned. That can leave one cell's modulus a fifth too high. The moduli are Voigt's averages, an upper bound. Neighbours are counted within 1.32 times the cation's usual distance to its three nearest anions, and their means are over the cations. The mean bond length averages each kind of bond's median. The formation energy is from the elements' crystals and molecules, whose runs had their own cutoff and k-meshes, with no correction. The electrons' responses are plain r²SCAN's. The spectrum is of independent electrons on a finer mesh, with the empty bands raised by HSE06's shift. Tauc's line is fitted where α is 30,000 to 200,000 per cm, and no gap is given where it ends well below the cells' lowest transitions. The index is at 633 nm, from ε∞ in a finite field, with that spectrum's dispersion.", "check_against_measurements": {"summary": "Against measurements on dense films and bulk glasses of oxides and oxynitrides, this method's mean error, and its root-mean-square error in a change, were: density 1% low and 5% (45 cases); Young's modulus 18% low and 21% (29 cases); index 1% high and 3% (34 cases); dielectric constant κ 3% low and 37% (76 cases); Tauc gap 13% low and 23% (31 cases, and 1 with no value). Over amorphous materials of all sorts, they were 1% high and 2% for 50 bond lengths, and 1% high and 13% for 53 coordination numbers. No formation energy or thermal conductivity was compared.", "properties": {"density": {"bar": "met", "least_change_taken_as_resolved": "12%"}, "Young's modulus": {"bar": "missed, with an error in a change of 21% (23% among films), against a bar of 11% and 64% for predicting no change", "least_change_taken_as_resolved": "26%"}, "refractive index": {"bar": "missed, with an error in a change of 4.1% among films, against a bar of 3.5% and 19% for predicting no change", "least_change_taken_as_resolved": "7%"}, "dielectric constant κ": {"bar": "missed, with an error in a change of 37% (45% among films), against a bar of 15% and 90% for predicting no change", "least_change_taken_as_resolved": "57%"}, "Tauc gap": {"bar": "missed, with an error in a change of 23%, against a bar of 9% and 39% for predicting no change", "least_change_taken_as_resolved": "26%"}, "mean bond length": {"bar": "missed, with an error in a change of 2.7% among films, against a bar of 2% and 22% for predicting no change", "least_change_taken_as_resolved": "4%"}, "mean coordination number": {"bar": "missed, with an error in a change of 13% (15% among films), against a bar of 10% and 69% for predicting no change", "least_change_taken_as_resolved": "17%"}}}, "atoms_in_the_cell": {"Al": 2, "O": 65, "Si": 12, "Te": 19}, "density_g_per_cm3": 4.476, "youngs_modulus_gpa": 62.404, "mean_coordination": 4.091, "mean_bond_length_angstrom": 1.839, "formation_energy_ev_per_atom": -1.873, "static_dielectric_constant": 14.48, "refractive_index": 1.931, "tauc_gap_ev": 3.429, "bulk_modulus_gpa": 33.956, "shear_modulus_gpa": 26.139, "electronic_dielectric_constant": 3.565, "hse06_gap_between_levels_at_gamma_ev": 3.916, "failures": [], "structure_from_the_learned_potential": {"cubic_cell_side_angstrom": 11.12, "positions_angstrom": {"Al": [[0.573, 2.27, 7.081], [0.644, 8.01, 8.929]], "O": [[0.184, 6.116, 8.524], [10.9, 2.048, 10.161], [5.385, 0.07, 5.983], [0.811, 7.704, 4.973], [5.829, 8.338, 6.087], [4.603, 6.949, 8.877], [9.33, 11.083, 8.815], [9.129, 6.379, 9.759], [1.849, 7.433, 7.426], [0.174, 4.696, 10.891], [6.038, 5.746, 5.096], [6.114, 6.989, 1.496], [1.786, 9.778, 6.326], [2.646, 5.014, 9.109], [8.815, 0.765, 0.246], [5.33, 1.166, 3.576], [6.827, 2.896, 10.263], [2.1, 7.472, 10.065], [10.378, 9.696, 4.569], [7.528, 7.531, 7.896], [9.025, 10.071, 2.411], [6.738, 9.551, 1.27], [1.571, 9.635, 8.918], [8.479, 3.569, 4.821], [0.172, 8.629, 2.49], [4.251, 8.09, 0.317], [3.422, 4.931, 4.452], [3.56, 11.04, 7.842], [9.772, 4.896, 2.383], [7.198, 8.061, 10.348], [4.049, 5.06, 6.975], [6.362, 3.814, 7.313], [1.875, 2.636, 5.969], [3.7, 6.396, 2.305], [4.316, 1.716, 1.147], [4.778, 9.76, 3.857], [10.4, 8.611, 7.82], [2.349, 2.616, 3.366], [7.607, 1.544, 6.261], [0.626, 0.902, 4.526], [0.972, 0.722, 7.768], [9.569, 7.118, 3.922], [6.943, 2.032, 1.828], [9.11, 1.053, 4.113], [1.859, 9.508, 0.771], [0.586, 3.67, 8.147], [7.472, 4.76, 1.215], [3.126, 0.546, 4.811], [8.563, 7.373, 1.383], [10.119, 2.131, 6.389], [1.678, 0.96, 0.451], [1.246, 5.232, 2.972], [10.724, 5.016, 5.272], [7.136, 8.421, 3.759], [4.432, 5.375, 0.05], [8.114, 9.684, 6.579], [6.702, 5.554, 9.524], [5.085, 3.675, 2.81], [3.958, 10.601, 10.586], [0.134, 2.799, 1.7], [5.724, 1.329, 8.305], [3.395, 7.874, 5.335], [9.022, 4.668, 7.463], [5.977, 9.825, 8.135], [10.893, 8.286, 10.586]], "Si": [[2.001, 10.618, 7.72], [1.972, 8.203, 5.98], [4.631, 0.096, 4.569], [4.597, 6.659, 0.993], [10.763, 8.166, 3.949], [5.145, 0.004, 7.58], [7.165, 8.047, 0.816], [2.026, 1.716, 4.659], [7.627, 6.83, 9.358], [8.877, 2.064, 5.404], [6.87, 8.82, 7.204], [5.364, 2.166, 2.28]], "Te": [[10.316, 0.185, 10.495], [5.12, 7.798, 4.437], [1.015, 7.848, 0.818], [11.09, 3.963, 3.441], [9.874, 10.239, 7.116], [7.291, 2.408, 8.068], [3.19, 11.09, 1.073], [1.762, 5.251, 7.487], [8.908, 5.286, 5.726], [10.538, 0.001, 3.259], [3.177, 4.43, 2.632], [7.255, 10.144, 3.018], [10.128, 4.758, 9.313], [8.189, 5.971, 2.635], [3.654, 8.544, 9.667], [1.156, 2.965, 0.116], [8.024, 2.993, 0.554], [4.974, 4.264, 5.545], [4.77, 5.066, 9.238]]}}, "structure_relaxed_by_dft": {"cubic_cell_side_angstrom": 11.267, "positions_angstrom": {"Al": [[0.601, 2.278, 7.192], [0.685, 8.126, 9.026]], "O": [[0.173, 6.172, 8.62], [11.095, 2.115, 10.271], [5.384, 0.149, 6.031], [0.901, 7.827, 4.967], [5.978, 8.514, 6.108], [4.631, 7.062, 8.99], [9.515, 11.247, 8.984], [9.217, 6.437, 9.807], [1.773, 7.534, 7.502], [0.166, 4.784, 10.958], [6.039, 5.902, 5.208], [6.19, 7.055, 1.431], [1.852, 9.896, 6.397], [2.656, 5.122, 9.198], [9.468, 0.514, 0.497], [5.347, 1.119, 3.582], [6.924, 3.028, 10.465], [2.151, 7.626, 10.158], [10.682, 9.831, 4.59], [7.573, 7.664, 8.004], [9.088, 10.115, 2.664], [6.89, 9.623, 1.277], [1.656, 9.74, 8.984], [8.652, 3.546, 4.933], [0.096, 8.582, 2.443], [4.232, 8.17, 0.334], [3.483, 5.0, 4.484], [3.619, 11.181, 7.934], [10.011, 5.141, 2.391], [7.32, 8.121, 10.486], [4.083, 5.131, 7.052], [6.448, 3.836, 7.39], [1.878, 2.626, 6.05], [3.81, 6.406, 2.306], [4.296, 1.668, 1.176], [4.76, 9.867, 3.986], [10.542, 8.765, 8.01], [2.263, 2.75, 3.446], [7.747, 1.552, 6.42], [0.585, 0.976, 4.509], [1.031, 0.715, 7.861], [9.697, 7.272, 4.022], [6.934, 2.046, 1.822], [9.21, 1.013, 4.263], [1.725, 9.688, 0.815], [0.614, 3.719, 8.228], [7.618, 4.803, 1.361], [3.113, 0.595, 4.786], [8.675, 7.456, 1.404], [10.28, 2.108, 6.522], [1.657, 1.012, 0.47], [1.312, 5.333, 3.027], [10.867, 5.075, 5.33], [7.137, 8.459, 3.742], [4.49, 5.472, 11.25], [8.254, 9.824, 6.742], [6.745, 5.659, 9.578], [5.067, 3.646, 2.835], [3.865, 10.69, 10.768], [0.162, 2.978, 1.659], [5.781, 1.354, 8.378], [3.483, 7.943, 5.573], [9.182, 4.702, 7.54], [6.042, 9.997, 8.169], [11.078, 8.346, 10.699]], "Si": [[2.061, 10.746, 7.789], [1.998, 8.304, 6.066], [4.622, 0.098, 4.612], [4.662, 6.731, 0.972], [10.954, 8.28, 3.976], [5.199, 0.031, 7.635], [7.271, 8.107, 0.81], [1.995, 1.759, 4.697], [7.707, 6.922, 9.442], [9.025, 2.046, 5.546], [6.964, 8.968, 7.288], [5.36, 2.136, 2.301]], "Te": [[10.778, 0.157, 10.581], [5.136, 7.899, 4.553], [1.035, 7.957, 0.807], [0.017, 4.062, 3.39], [9.996, 10.387, 7.317], [7.34, 2.438, 8.171], [3.124, 11.234, 1.105], [1.739, 5.312, 7.599], [9.068, 5.272, 5.791], [10.599, 0.015, 3.331], [3.221, 4.496, 2.669], [7.286, 10.194, 3.059], [10.241, 4.839, 9.395], [8.422, 6.139, 2.744], [3.708, 8.672, 9.814], [1.146, 3.082, 0.049], [8.05, 3.083, 0.65], [5.013, 4.387, 5.617], [4.814, 5.191, 9.323]]}}, "run_times": ["melt and quench on the learned potential PET-MAD-S 1.6 (with VASP's single points, to correct its pressure), 6 runs (98 to 101 atoms): 7,503 to 12,823 s each on 4 vCPUs (AMD EPYC).", "r²SCAN+rVV10 relaxation in VASP, 6 runs (98 to 101 atoms): 302 to 1,794 s each on 16 vCPUs (AMD EPYC, Intel Xeon).", "r²SCAN response to a field in VASP, 4 runs (98 to 101 atoms): 766 to 1,482 s each on 16 vCPUs (AMD EPYC, Intel Xeon).", "r²SCAN+rVV10 force constants in VASP, 4 runs (98 to 101 atoms): 327 to 571 s each on 16 vCPUs (AMD EPYC, Intel Xeon).", "r²SCAN+rVV10 elastic constants in VASP, 6 runs (98 to 101 atoms): 648 to 1,646 s each on 16 vCPUs (AMD EPYC, Intel Xeon).", "HSE06 levels in VASP, 4 runs (98 to 101 atoms): 184 to 259 s each on 16 vCPUs (AMD EPYC, Intel Xeon).", "r²SCAN optical spectrum in VASP, 4 runs (98 to 101 atoms): 511 to 678 s each on 16 vCPUs (AMD EPYC, Intel Xeon).", "r²SCAN response to a field in VASP (again, by damped steps, as the Born charges had missed their sum rule) (98 atoms): 2,299 s on 16 vCPUs (AMD EPYC)."]}